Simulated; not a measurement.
{"formula": "Rb2CeInBr6", "space_group": "P2_1/c", "property": "electric field gradients and quadrupole couplings", "method": {"name": "r²SCAN+U (U = 1 eV on Ce)", "program": "dft", "known_error": "In our tests on 74 crystals, none a known magnet or with a U, 83 quadrupole couplings lay typically 10% from the measured ones, but small ones can be far off, and in four salts with nearly degenerate d orbitals Fe's Mössbauer splittings were mostly 1.6 to 3 times too large."}, "notes": ["The gradients are for atoms at rest. Vzz is the tensor's principal value of largest size. A coupling is the size of eQVzz/h, for the isotope's tabulated quadrupole moment Q (Stone, IAEA, INDC(NDS)-0833, 2021). A site's number counts its element's sites in the structure's order.", "Spin–orbit coupling is left out, which can move the gradients at and beside Ce and In. In our tests it moved some heavy elements' by next to nothing, and Bi's in Bi₂Se₃ by over half.", "The gradients are those of the magnetic state, whose order, uneven filling of the orbitals or slight distortion can give a site a gradient or an asymmetry that the structure's symmetry forbids. Where it makes a site's atoms differ, the largest is given. An NQR line leaves out the hyperfine field of that order, which would split it.", "The remaining notes are on the crystal's structure and ground state.", "In our tests on UO₂, CeO₂ and CeF₃, the gap in r²SCAN+U was about 1 to 3 eV too narrow (against the measured gaps in Chen and Kaltsoyannis, J. Phys. Chem. C 126, 11426, 2022; Lukens et al., Chemical Science, 2023; and Itoh et al., Journal of Luminescence, 2009).", "r²SCAN+U can choose the wrong magnetic order, or give one to a crystal that really has none."], "caution": "Some of these results are doubtful; see the notes after them.", "structure": {"cell": {"a": 7.949, "b": 8.668, "c": 13.684, "beta": 122.89}, "sites": [["Rb", "4e", 0.2905, 0.0856, 0.7545], ["Ce", "2a", 0, 0, 0], ["In", "2d", 0.5, 0, 0.5], ["Br", "4e", 0.1118, 0.0461, 0.2391], ["Br", "4e", 0.2347, 0.7142, 0.0663], ["Br", "4e", 0.3534, 0.1767, 0.0529]], "relaxed_in": "r²SCAN+U (U = 1 eV on Ce)", "starting_structure": "a calculated one from the Alexandria database"}, "values": {"sites": {"Rb": {"Vzz_1e21_V_per_m2": -1.53, "asymmetry": 0.9, "isotope": "87Rb", "quadrupole_coupling_size_MHz": 4.95, "highest_NQR_line_MHz": 2.79}, "Ce": {"Vzz_1e21_V_per_m2": null}, "In": {"Vzz_1e21_V_per_m2": -1.18, "asymmetry": 0.83, "isotope": "115In", "quadrupole_coupling_size_MHz": 22.0, "highest_NQR_line_MHz": 3.46}, "Br1": {"Vzz_1e21_V_per_m2": 7.31, "asymmetry": 0.51, "Vzz_axis": "at 18° to its shortest bond (to Ce)", "isotope": "79Br", "quadrupole_coupling_size_MHz": 54.6, "highest_NQR_line_MHz": 28.4}, "Br2": {"Vzz_1e21_V_per_m2": 8.41, "asymmetry": 0.19, "Vzz_axis": "towards a neighbouring Ce", "isotope": "79Br", "quadrupole_coupling_size_MHz": 62.8, "highest_NQR_line_MHz": 31.6}, "Br3": {"Vzz_1e21_V_per_m2": 7.53, "asymmetry": 0.17, "Vzz_axis": "at 17° to its shortest bond (to Ce)", "isotope": "79Br", "quadrupole_coupling_size_MHz": 56.2, "highest_NQR_line_MHz": 28.2}}}, "ground_state": {"method": "r²SCAN+U", "program": "dft", "energy_above_hull_meV_per_atom": 31, "magnetic_order": "ferromagnetic", "kind_of_order_is_decided_in_this_method": false}, "notes_on_the_results": {"notes": ["In 10²¹ V/m², Vzz comes out as −1.25 (asymmetry 0.45) at Ce. That isn't given as a value, since the f shell may be partly filled, and this calculation can't be relied on for which of its orbitals are filled.", "By Löwdin's projections, Br1's p orbital along the axis of Vzz holds 1.75 electrons, and the two across it 1.88 each on average; Br2's p orbital along the axis of Vzz holds 1.75 electrons, and the two across it 1.89 each on average; Br3's p orbital along the axis of Vzz holds 1.75 electrons, and the two across it 1.89 each on average. These counts move charge from anions to cations, so they compare only between sites with like neighbours, and to about 0.03 electron. In our tests an imbalance of under 0.2 electron followed the gradient poorly.", "Where the asymmetry is near 1, Vzz's sign and axis say little.", "The remaining notes are on the crystal's structure and ground state.", "The magnetic order is undecided, since the lowest states are too close to rank with confidence. The spins lie 7.9 Å or more apart and hardly couple, so they would be paramagnetic at all but the lowest temperatures.", "The electrons with a U may settle in several states, and this is the lowest that a search found in this cell."]}, "run_times": {"this_property": ["r²SCAN+U single point with electric field gradients (20 atoms, 60 k-points, spin-polarised): 2.2 min on 16 vCPUs (Intel Xeon).", "r²SCAN+U single point (20 atoms, 60 k-points, spin-polarised): 3.3 min on 16 vCPUs (Intel Xeon).", "Together these used 89 vCPU-minutes."]}}